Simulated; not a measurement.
{"formula": "SrMgSi", "space_group": "Pnma", "property": "point defect", "of": {"defect": "interstitial Sr"}, "method": {"name": "HSE06 supercell at one k-point, with the atoms held where r²SCAN left them after a search in PBEsol, and corrected for its size", "program": "VASP 6.6.1, with our DFT code for the band gap and the permittivities, our DFT code for the step to the valence-band top, and pydefect 0.10.1 for the correction", "known_error": "This sort of defect wasn't checked systematically, but donors' levels deeper than 0.1 eV were 0.3 eV from measured ones on average, and anion vacancies' 0.5 eV. Any check of this hybrid's levels against measurement, here or in the notes, used r²SCAN's step from the supercell's highest filled level to the valence-band top. None was repeated with the hybrid's own step, which is used here. That step is calculated in our DFT code, and is taken to be the same in VASP."}, "notes": ["Charges from +2 to 0 were calculated, in a supercell of 48 atoms whose images lie 11.5 Å apart. There, at one mean-value k-point, away from Γ, VASP relaxed nine defect structures with PBEsol, and then, with r²SCAN, the best at each charge that the defect held. A relaxation stops, often at its first step in the second functional, once it is predicted to gain under 4 meV more in the first or 8 meV in the second, and that gain is counted. One that runs out of steps may have up to 50 meV left. The size correction (after Kumagai and Oba) uses a static permittivity of 24 to 30 by axis, from our DFT code's perturbation theory with r²SCAN. That functional gives this crystal a direct gap of only 0.27 eV, so the permittivity is a rough one, from a coarse k-mesh that avoids the points of high symmetry.", "Only its likeliest places were calculated, so a lower one may have been missed. Only the nearest neighbours are listed, so longer bonds may be left out.", "A shallow level's depth isn't the hybrid's own, since the model takes its mass and permittivity from the study in r²SCAN.", "The remaining notes are on the crystal's structure and ground state.", "A real form can lie above another if it is made at high pressure or temperature. DFT can also misrank two forms, as r²SCAN puts rutile above anatase, and hcp Co above bcc."], "caution": "Some of these results are doubtful; see the notes after them.", "values": {"host_band_gap_eV": 0.35, "stable_charges": [2, 1, 0], "further_charges_may_be_stable": true, "transition_levels": [{"charges": "+2/+1", "above_valence_band_eV": 0.32, "below_conduction_band_eV": 0.03, "kind": "shallow donor"}, {"charges": "+1/0", "above_valence_band_eV": 0.35, "below_conduction_band_eV": 0.0, "kind": "shallow donor"}]}, "structure": {"cell": {"a": 7.82, "b": 4.597, "c": 8.476}, "sites": [["Sr", "4c", 0.0139, 0.25, 0.1843], ["Mg", "4c", 0.1427, 0.25, 0.5646], ["Si", "4c", 0.2824, 0.25, 0.8923]], "relaxed_in": "r²SCAN", "starting_structure": "a calculated one from the Materials Project"}, "ground_state": {"method": "r²SCAN", "program": "our DFT code", "energy_above_hull_meV_per_atom": 12, "magnetic_order": "none"}, "notes_on_the_results": {"notes": ["VASP then ran HSE06 on two of the defect's structures and on the perfect cell, with the atoms held. Those are the states that were stable in r²SCAN or might become so, and the hybrid hasn't tested any other charge. The valence-band top is the perfect cell's highest level, moved by HSE06's own step from its k-point to the true top, and the gap of 0.4 eV is HSE06's by our DFT code. The step from the perfect cell's highest filled level to the valence-band top is 0.34 eV, by two HSE06 runs in our DFT code on r²SCAN's structures: the perfect supercell at its one k-point, and the crystal's own cell on a k-mesh. Having only one k-point shifts that level, usually downwards through the exact exchange, and counting the step from it cancels that error.", "As the Fermi level rises through the gap, the defect's charge goes from +2 to +1, then 0. (+2/+1) is shallow: no deeper state of its electron was found, and a hydrogen-like model with a calculated band mass of 0.4 free-electron masses binds it by roughly 0.032 eV. (+1/0) is shallow: no deeper state of its electron was found, and a hydrogen-like model with a calculated band mass of 0.4 free-electron masses binds it by under 0.01 eV. No negative state was found to be stable in the gap.", "At a charge of +2, it has 4 Si at 3.00 to 3.06 Å, 3 Mg at 3.43 to 3.57 Å and 6 Sr at 3.55 to 3.65 Å, and one Mg atom has moved 3.5 Å away from it.", "In HSE06 some of the charge is in a band at a charge of +1, so that state is left out.", "Where this defect's charge is +2, an atom has left its site, or a carrier lies some way off, so the defect has no clear centre. The size correction's point charge is then put at whichever of several places, among the defect's parts, makes the correction largest. One point charge describes so extended a defect only roughly, so that energy and its levels are less sure.", "No run was made at a negative charge, since the search stops where PBEsol shows no level of the defect's own for more electrons, so such a state isn't ruled out. At a charge of +2, two of the structures began with this Sr exchanged with a nearby Mg. Low-lying results were relaxed at neighbouring charges too. The promising ones were relaxed with r²SCAN too, and were to count only where they lay over 0.05 eV below the best other structure. In VASP's runs with r²SCAN, those led to a lower structure than the rest of the search did, by 0.55 eV at +2. At +2 this Sr has taken the place of one Mg, and lies 0.18 Å from that site. So the defect is there really Sr on Mg's site, with an interstitial Mg 3.43 Å away. At +2 that Mg has 1 Mg at 2.58 Å, 4 Si at 2.68 to 2.98 Å and 4 Sr at 2.91 to 3.43 Å. No barrier between the forms was calculated, so a higher one may persist, with other levels. With a shallow or a trapped carrier, the defect keeps the form that it has at the charge which binds that carrier. The distortions that might trap a carrier at +2 were sought only on the Sr and the atoms nearest it, which needn't include the displaced Mg. Once this Sr has the site of one Mg, and that atom lies about 3.7 Å away or more, the two are taken as separate defects, and aren't counted here. Those may together cost less.", "These further numbers aren't settled. A state at a charge of +1 isn't counted, since some of the charge is in a band. If it is counted, then by HSE06's own states, at +2 and +1, (+2/+1) lies 0.00 eV inside the conduction band. The energy of so spread an electron depends on the cell. At its one k-point, the perfect crystal's lowest empty level lies 0.38 eV above the conduction-band bottom, and the electron gains up to 0.11 eV by exchange with itself.", "The remaining notes are on the crystal's structure and ground state.", "The crystal lies 12 meV per atom above another structure of this formula, one built by analogy with a form of BaMgSi, in space group P4/nmm.", "In r²SCAN, a gap as narrow as this crystal's is often half the real one, or less."]}, "run_times": {"this_property": ["Our DFT code, r²SCAN single point (12 atoms, 45 k-points): 5 s on 4 vCPUs (AMD EPYC).", "Our DFT code, HSE06 single point with band energies, 2 runs (12 atoms, 54 k-points, bands at 4 k-points): 80 to 91 s each on 16 vCPUs (Intel Xeon).", "Our DFT code, r²SCAN single point with band energies (12 atoms, 72 k-points, bands at 4 k-points): 7 s on 4 vCPUs (AMD EPYC).", "Our DFT code, r²SCAN DFPT permittivity and Born charges with their ground state (12 atoms, 45 k-points): 98 s on 16 vCPUs (Intel Xeon).", "Our DFT code, r²SCAN DFPT Γ-point phonons with their ground state (12 atoms, 45 k-points): 7.0 min on 16 vCPUs (Intel Xeon).", "pydefect, finite-size charge corrections, 11 runs: 1 to 4 s each on 4 vCPUs, summing to 30 s.", "Our DFT code, HSE06 single point of the perfect supercell for the step to the valence-band top (48 atoms, 1 k-point): 13 s on 16 vCPUs (Intel Xeon).", "Our DFT code, HSE06 single point with band edges for the step to the valence-band top (12 atoms, 72 k-points): 17 s on 16 vCPUs (Intel Xeon).", "Its runs, timed or not, include those on the perfect crystal, and the semilocal search for the defect's structures."]}}